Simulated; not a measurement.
{"formula": "TbCu4In", "space_group": "F-43m", "property": "surface energy and work function", "of": {"face": "(1 1 0)", "termination": "half a plane of Cu, with TbCu2In at 1.27 Å beneath it as cut"}, "method": {"name": "r²SCAN on a slab", "program": "our DFT code", "known_error": "In our r²SCAN tests, work functions were 0.2 eV too low on average and up to 0.7 (37 faces of 16 crystals), and five elements' mean surface energies within 21% of measurement; compounds' are untested."}, "notes": ["The surface stress is rough: in our test on one face of a metal, it went from 0.8 to 1.9 N/m with the mesh and the thickness.", "The cut leaves half of one plane on each side, and a face that ends in a whole plane can have very different values.", "The cut breaks 22.0 Cu–In (2.98 Å), 16.5 Cu–Cu (2.53 Å), 16.5 Tb–Cu (2.98 Å) and 5.5 Tb–In (3.11 Å) bonds per nm², for the two new faces together.", "The slab is bare and stoichiometric. A learned potential (PET-OMat) chose its cut and starting positions, from which r²SCAN relaxed it. A reconstruction may have been missed, and no other thickness was tried.", "The remaining notes are on the crystal's structure and ground state.", "Tb is calculated as trivalent, with its 4f electrons held in the core, so their moment and levels are left out. Its PAW file is pslibrary's, regenerated with an added f projector that was set by agreement with VASP."], "values": {"surface_energy_J_per_m2": 1.56, "work_function_eV": 4.14, "tensile_surface_stress_averaged_over_directions_N_per_m": 1.4, "outer_atoms_move_out_from_slab_middle_A": {"Cu": -0.31}}, "structure": {"cell": {"a": 7.178}, "sites": [["Tb", "4a", 0, 0, 0], ["Cu", "16e", 0.6245, 0.6245, 0.6245], ["In", "4c", 0.25, 0.25, 0.25]], "relaxed_in": "r²SCAN", "starting_structure": "a calculated one from the Materials Project", "slab": {"atoms": 30, "thickness_A": 12.7, "surface_cell": {"a": 5.08, "b": 7.18, "gamma": 90.0}}}, "ground_state": {"method": "r²SCAN", "program": "our DFT code", "energy_above_hull_meV_per_atom": 0, "magnetic_order_without_4f_moments": "none"}, "notes_on_the_results": {"notes": ["Another cut of this face gives 1.6 J/m², as the mean of its two sides."]}, "run_times": {"this_property": ["The learned potential PET-OMat, first guess at the structure, which DFT may not use (6 atoms): 9 s on 4 vCPUs (AMD EPYC).", "The learned potential PET-OMat, screening and relaxations of candidate slabs, 4 runs (at most 112 atoms): from 45 s (1 face) to 2.5 min (7 faces) on 16 vCPUs (AMD EPYC), summing to 4.9 min.", "Our DFT code, r²SCAN relaxation in a fixed cell, 6 runs (cell with vacuum): from 25 s (24 atoms, 64 k-points, 4 steps) to 74 s (30 atoms, 48 k-points, 5 steps) on 16 vCPUs (AMD EPYC), summing to 5.2 min.", "Our DFT code, r²SCAN single point, 7 runs: from 32 s (24 atoms, 121 k-points, cell with vacuum) to 85 s (30 atoms, 88 k-points, cell with vacuum) on 16 vCPUs (AMD EPYC), summing to 6.5 min.", "Our DFT code, r²SCAN single point, 3 runs (6 atoms): from 65 s (1,936 k-points) to 2.2 min (2,288 k-points) on 4 vCPUs (AMD EPYC), summing to 4.5 min.", "Together these used 4.7 vCPU-hours.", "These runs were for 6 cuts of its faces together."]}}